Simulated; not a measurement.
{"molecule": "AlH2(NH2)", "what": "The cross section and rate for the ionisation of amidodihydridoaluminium by electrons, with its polarisability, in the gas", "formula": "H4AlN", "ligands": {"NH2": "amido"}, "about": "Each species is calculated as one molecule in vacuum, in its lowest form found. Molecules are chosen to fill series, and some have never been made.", "series": ["The ions of MH2(NH2), in the gas", "The ions of Al(NH2)X2, in the gas", "The ions of AlH2X, in the gas", "The ions of AlHₙ(NH2), in the gas", "The ions of AlH₃₋ₙ(NH2)ₙ, in the gas"], "method": {"structure": "The lowest form found of the neutral, a singlet, from starts that the learned potential OrbMol-v2 proposed. It was relaxed in ωB97X-D3(BJ), in PySCF.", "cross_section": "The binary-encounter-Bethe (BEB) model of Kim and Rudd (Phys. Rev. A 50, 3954), a formula with no fitted constant, on the binding and kinetic energies of Hartree–Fock orbitals from PySCF 2.15.1. Those are in def2-TZVP. The level with the largest share (100%) of the orbital that ωB97X-D3(BJ)'s ion lacks is moved to ωB97M-V's vertical ionisation energy, as is any that lies above that, and the others keep Hartree–Fock's energies, which are often too deep. The rates depend strongly on those levels, so they're rougher than the peak. It's the total over all the ions that a collision gives, but leaves out excitation followed by autoionisation. Orbitals of like energies are listed together. Atoms beyond Ne have that basis uncontracted, and SBKJC core potentials, after Huo and Kim (Chem. Phys. Lett. 319, 576). Ionisation from those cores is left out.", "on_G₀W₀'s_levels": "The same sum, on ωB97X-D3(BJ)'s orbitals in that basis, with their binding energies from PySCF's G₀W₀ (density-fitted, by analytic continuation), and with no level moved. Each estimates a band of the photoelectron spectrum, without spin–orbit coupling, though beyond about 20 eV a real band often breaks up into satellites. Levels that DFT puts deeper than 40 eV only keep DFT's energies, and are marked so. A level's make-up is Löwdin's, in the free atoms' orbitals.", "dipole_and_polarisability": "ωB97M-V without its VV10 term, in PySCF, with all electrons in x2c-TZVPPall and diffuse functions. The polarisability is the electronic part alone, from the dipole in small static fields."}, "checks_against_measurements": ["On 13 measured peak cross sections of main-group molecules (etchants, CO2 and halides of Si, Ga, Ge and Sn), BEB on Hartree–Fock's levels is off by a mean of 1.54 Å² (20.6%), and it misses the limits that were set beforehand (20% in values, 50% in their differences, and 85% of those with the right sign). Its mean signed error is -9.8%, and its largest is 3.71 Å². Its differences between related molecules are 38% off, and 10 of the 11 that are clearly not zero have the right sign. On those 13, BEB on G₀W₀'s levels is off by 22.7%, and misses the limits too. On 7 more (alcohols, oxides of nitrogen and C2H2), which are too few to judge, the two are off by 12.5% and 20.6%, or 16.1% and 19.5% with a rough value for SiMe4.", "The rates, and the cross sections away from the peak, aren't checked.", "On 240 measured photoelectron bands up to 20 eV, of 50 small closed-shell molecules with no metal (matched in order), G₀W₀ is off by a mean of 0.24 eV (1.6%) and at most 1.0 eV, which passes the limit of 3% that was set beforehand. On 58 measured first bands of closed shells, many with heavy atoms, G₀W₀ is off by a mean of 0.15 eV (1.3%) and at most 0.5 eV, which passes the limit of 3% that was set beforehand. Radicals' aren't checked.", "On 16 measured polarisabilities (of hydrides, halides, three metallocenes and OsO4), ωB97M-V is off by a mean of 0.31 Å³ (3.6%), which passes the limit of 6% that was set beforehand, as do its trends. It had no case like this one, so this counts as unchecked."], "vertical_ionisation_energy_eV": {"ωB97M-V": 10.13, "PBE0-D3(BJ)": 10.02, "r²SCAN-D4": 10.01, "B2GP-PLYP-D3(BJ)": 10.06, "CCSD(T)": 10.15}, "Hartree–Fock_orbitals_[binding_eV,kinetic_eV,electrons]": [[10.9, 36.8, 2, "moved to the ionisation energy"], [11.5, 13.1, 2], [13.2, 20.3, 2], [16.3, 26.7, 2], [17.4, 34.6, 2], [30.1, 49.0, 2], [422.5, 601.9, 2]], "BEB_cross_section_Å²": {"12 eV": 0.287, "15 eV": 1.2, "20 eV": 2.8, "30 eV": 4.88, "50 eV": 6.3, "70 eV": 6.46, "100 eV": 6.11, "200 eV": 4.66, "500 eV": 2.65, "1000 eV": 1.59}, "its_peak": {"eV": 65, "Å²": 6.47}, "BEB_rate_coefficient_for_Maxwellian_electrons_m³_per_s": {"kT = 2 eV": {"value": 1.8e-16, "with_the_methods'_highest_and_lowest_ionisation_energies": [1.8e-16, 1.9e-16]}, "kT = 3 eV": {"value": 1.5e-15, "with_the_methods'_highest_and_lowest_ionisation_energies": [1.5e-15, 1.6e-15]}, "kT = 5 eV": {"value": 9.9e-15, "with_the_methods'_highest_and_lowest_ionisation_energies": [9.9e-15, 1e-14]}, "kT = 10 eV": {"value": 4.9e-14, "with_the_methods'_highest_and_lowest_ionisation_energies": [4.9e-14, 5e-14]}}, "on_G₀W₀'s_levels": {"G₀W₀_levels_[binding_eV,kinetic_eV,electrons,make-up]": [[10.2, 37.3, 2, "90% N 2p"], [11.3, 13.4, 2, "68% H 1s, 29% Al 3p"], [12.7, 23.4, 2, "44% H 1s, 27% N 2p"], [15.4, 24.4, 2, "50% N 2p, 26% Al 3s"], [16.6, 35.3, 2, "65% N 2p, 32% H 1s"], [26.4, 49.8, 2, "62% N 2s, 28% H 1s"], [391.3, 601.4, 2, "100% N 1s", "DFT's"]], "BEB_cross_section_Å²": {"12 eV": 0.302, "15 eV": 1.28, "20 eV": 3.0, "30 eV": 5.15, "50 eV": 6.61, "70 eV": 6.76, "100 eV": 6.38, "200 eV": 4.86, "500 eV": 2.76, "1000 eV": 1.65}, "its_peak": {"eV": 64, "Å²": 6.77}, "BEB_rate_coefficient_for_Maxwellian_electrons_m³_per_s": {"kT = 2 eV": 1.9e-16, "kT = 3 eV": 1.6e-15, "kT = 5 eV": 1.1e-14, "kT = 10 eV": 5.2e-14}, "agreement": "Its first level, at 10.24 eV, is 1% above ωB97M-V's vertical ionisation energy. Its peak is 5% above that on Hartree–Fock's levels, and its rate at kT = 3 eV is 6% above theirs."}, "in_ωB97M-V": {"dipole_moment_D": 1.12, "mean_polarisability_Å³": 5.87}, "atoms_in_ωB97X-D3(BJ)_Å": "Al 0.000 0.000 0.000; H -0.374 0.911 -1.236; H 1.348 -0.818 0.116; N -1.158 -0.110 1.333; H -2.045 0.366 1.366; H -1.024 -0.658 2.169", "run_times": ["ωB97X-D3(BJ) relaxations of a neutral species, with its vibrations, and its single points in four functionals and with spin–orbit coupling, and its ions at that structure, its Hartree–Fock orbitals and its dipole in small fields, in PySCF (6 atoms): 57 s on 4 vCPUs (Intel Xeon).", "ωB97X-D3(BJ) single points of a neutral and its cation, with the neutral's Hartree–Fock orbitals and G0W0 levels, in PySCF (6 atoms): 15 s on 4 vCPUs (Intel Xeon)."]}